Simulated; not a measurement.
{"formula": "ScMnCuSi2", "space_group": "I-4m2", "property": "magnetic moments under pressure", "method": {"name": "r²SCAN, from cells of slightly less and more volume with the shape and atoms relaxed, at 0 K", "program": "dft", "known_error": "In our tests of r²SCAN on three strongly magnetic metals, the net moment's fall with pressure was within 12% of the measured one in two of them, but three times too small in YFe₂, and in 29 crystals whose d ln m/d ln V was 1 or more, another meta-GGA found no magnetic order in half, and typically differed by a factor of two in the rest."}, "notes": ["The remaining notes are on the crystal's structure and ground state.", "r²SCAN can give a metal moments that are too large, or that the real one lacks, and can choose the wrong order."], "structure": {"cell": {"a": 3.83, "c": 10.27}, "sites": [["Sc", "2a", 0, 0, 0], ["Mn", "2c", 0, 0.5, 0.25], ["Cu", "2d", 0, 0.5, 0.75], ["Si", "4e", 0, 0, 0.3879]], "relaxed_in": "r²SCAN", "starting_structure": "a calculated one from the Open Quantum Materials Database"}, "values": {"log_moment_slope_with_log_volume": 0.78, "hydrostatic_bulk_modulus_GPa": 114}, "ground_state": {"method": "r²SCAN", "program": "dft", "energy_above_hull_meV_per_atom": 63, "magnetic_order": "ferromagnetic"}, "notes_on_the_results": {"notes": ["With 2% less and more volume (steps of 0.02 in ln V), and the shape and atoms relaxed, in the same magnetic order, the pressure changes by +2.37 and −2.20 GPa, which is a bulk modulus of 114 GPa. Each 1% of volume changes a by 0.38% and c by 0.25%.", "The integral of the spin density's size, which is 0.80 μB per atom, changes by −1.68% when squeezed and by +1.46% when stretched, so d ln m/d ln V is 0.78. The net moment changes by −0.052 and +0.039 μB per formula unit."]}, "run_times": {"this_property": ["r²SCAN relaxation in a fixed cell, 5 runs (5 atoms, 1,125 k-points, spin-polarised): from 13 s (1 step) to 30 s (3 steps) on 16 vCPUs (Intel Xeon), summing to 96 s."]}}